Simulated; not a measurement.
{"formula": "CaPtP2", "space_group": "P2/m", "property": "electric field gradients and quadrupole couplings", "method": {"name": "r²SCAN", "program": "dft", "known_error": "In our tests on 74 crystals, 83 quadrupole couplings of various elements lay typically 10% from the measured ones, and within 25% four times in five, though small ones can be far off."}, "notes": ["The gradients are for atoms at rest. Vzz is the tensor's principal value of largest size. A coupling is the size of eQVzz/h, for the isotope's tabulated quadrupole moment Q (Stone, IAEA, INDC(NDS)-0833, 2021).", "Spin–orbit coupling is left out, which can move the gradients at and beside Pt. In our tests it moved some heavy elements' by next to nothing, and Bi's in Bi₂Se₃ by over half."], "caution": "Some of these results are doubtful; see the notes after them.", "values": {"sites": {"Ca": {"Vzz_1e21_V_per_m2": 1.89, "asymmetry": 0.61, "Vzz_axis": "towards a neighbouring Pt", "isotope": "43Ca", "quadrupole_coupling_size_MHz": 1.87, "highest_NQR_line_MHz": 0.385}, "Pt": {"Vzz_1e21_V_per_m2": null}, "P": {"Vzz_1e21_V_per_m2": 7.14, "asymmetry": 0.37}}}, "structure": {"cell": {"a": 4.534, "b": 3.849, "c": 4.605, "beta": 95.64}, "sites": [["Ca", "1a", 0, 0, 0], ["Pt", "1g", 0.5, 0, 0.5], ["P", "2n", 0.2272, 0.5, 0.619]], "relaxed_in": "r²SCAN", "starting_structure": "a calculated one from the Alexandria database"}, "ground_state": {"method": "r²SCAN", "program": "dft", "energy_above_hull_meV_per_atom": 84, "magnetic_order": "none"}, "notes_on_the_results": {"notes": ["In 10²¹ V/m², Vzz comes out as +42.9 (asymmetry 0.39) at Pt. That isn't given as a value, since it's what is left of large parts that cancel, on which our codes have disagreed.", "At P, a coarser mesh of k-points may change the gradient by up to a quarter, or by 0.04 × 10²¹ V/m² where it is small."]}, "run_times": {"this_property": ["r²SCAN single point with electric field gradients, 2 runs (4 atoms): 13 s (4,950 k-points) and 40 s (12,480 k-points) on 16 vCPUs (AMD EPYC)."]}}